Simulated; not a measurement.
{"formula": "Sc2FeAg", "space_group": "P4/mmm", "property": "relaxed structure and formation energy", "method": {"name": "r²SCAN", "program": "dft", "known_error": "On magnetic metals in our tests, it missed measured formation enthalpies by 0.08 eV per atom and volumes by 2% on average. Its competing phases and elements may have used any of our builds. Put on one zero, their energies agreed within 0.13 meV per atom in nine of ten, but about one magnetic run in fifty ended in another state."}, "notes": ["A learned potential took the relaxation's first steps, and DFT finished it. No distortion of lower symmetry was looked for, except any that an order of spins or orbitals brings, so the crystal may be unstable against one.", "The hull is built from a list of measured and predicted phases of these elements, in the same method. Most of those were relaxed by a learned potential and then loosely by DFT, which in a few left the potential's cell as it was.", "In our tests the cohesive energies of 22 transition metals missed by 0.4 eV per atom on average, and a compound carries its elements' errors in proportion.", "The states at the Fermi level are averaged over about 0.1 eV.", "The formation energy is relative to hcp Sc (ferromagnetic in r²SCAN, unlike the real metal; the moments lower that metal by about 40 meV per Sc atom), ferromagnetic bcc Fe and fcc Ag.", "r²SCAN puts the magnetic metals Cr, Fe and Co too low in energy beside many of their compounds, so one that has been made can seem unstable, most of all where that element is among its competing phases. In our tests, the formation energies of CoSb, Co₂P, Zr₂Co, HfCo₂, FeGe, FeSi and Cr₃Si lay about 0.1 to 0.2 eV per atom above measured ones, but those of Pt's alloys with Cr or Fe (CrPt₃, FePt, FePt₃ and Fe₃Pt) lay about as far below.", "r²SCAN can give a metal moments that are too large, or that the real one lacks, and can choose the wrong order."], "values": {"formation_energy_eV_per_atom": -0.125, "energy_above_hull_meV_per_atom": 76, "cohesive_energy_eV_per_atom": 4.02, "band_gap_eV": 0.0, "states_at_fermi_level_per_eV_per_atom": 0.84, "unenhanced_sommerfeld_coefficient_mJ_per_K2_per_mol_of_atoms": 1.99, "density_g_per_cm3": 5.81, "volume_Å3_per_atom": 18.12, "magnetic_order": "ferromagnetic", "kind_of_order_is_decided_in_this_method": true, "net_moment_μB_per_formula_unit": 0.98, "dimensions_of_bonding": 3, "is_polar": false, "nearest_neighbours_Å": {"Sc–Fe": 2.76, "Sc–Ag": 2.98}, "neighbours": {"Sc": "4 Fe at 2.76 Å, 4 Ag at 2.98 Å and 5 Sc (1 at 3.09 and 4 at 3.23 Å)", "Fe": "8 Sc at 2.76 Å and 4 Fe at 3.23 Å", "Ag": "8 Sc at 2.98 Å and 4 Ag at 3.23 Å"}, "shortest_distances_of_other_pairs_Å": {"Fe–Ag": 3.46}, "lowest_mixture_of_other_formulas": [{"formula": "Sc2Ag", "space_group": "Fd-3m", "share_of_atoms": 0.375, "formation_energy_eV_per_atom": -0.195, "structure_is_from": "Alexandria"}, {"formula": "ScFe2", "space_group": "Fd-3m", "share_of_atoms": 0.375, "formation_energy_eV_per_atom": -0.164, "structure_is_from": "the Materials Project"}, {"formula": "ScAg", "space_group": "Pm-3m", "share_of_atoms": 0.25, "formation_energy_eV_per_atom": -0.266, "structure_is_from": "the Materials Project"}], "energy_above_that_mixture_meV_per_atom": 76}, "structure": {"cell": {"a": 3.235, "c": 6.927}, "sites": [["Sc", "2g", 0, 0, 0.2232], ["Fe", "1c", 0.5, 0.5, 0], ["Ag", "1d", 0.5, 0.5, 0.5]], "relaxed_in": "r²SCAN", "before_relaxation": {"source": "a calculated one from the Alexandria database", "space_group": "P4/mmm", "cell": {"a": 3.143, "c": 7.164}, "sites": [["Sc", "2g", 0, 0, 0.2101], ["Fe", "1c", 0.5, 0.5, 0], ["Ag", "1d", 0.5, 0.5, 0.5]]}}, "notes_on_the_results": {"notes": ["Another structure of this formula, one built by analogy with a form of Sc₂RuAg, in space group Fm-3m, lies 95 meV per atom above the crystal."]}, "run_times": {"relaxation_and_ground_state": ["The learned potential PET-OMat, first guess at the structure, which DFT may not use (4 atoms): 10 s on 4 vCPUs (AMD EPYC).", "r²SCAN single point, 19 runs: from 6 s (4 atoms, 128 k-points, spin-polarised) to 62 s (8 atoms, 216 k-points, spin-polarised, light settings) on 4 vCPUs (AMD EPYC), summing to 6.0 min.", "r²SCAN single point, 2 runs (16 atoms, spin-polarised, light settings): 12 s (108 k-points) and 19 s (180 k-points) on 16 vCPUs (AMD EPYC).", "r²SCAN relaxation, 3 runs (4 atoms, spin-polarised): from 19 s (512 k-points, 5 steps) to 28 s (576 k-points, 7 steps) on 4 vCPUs (AMD EPYC), summing to 67 s.", "r²SCAN relaxation, 4 runs (spin-polarised): from 14 s (8 atoms, 288 k-points, 6 steps) to 29 s (16 atoms, 144 k-points, 6 steps) on 16 vCPUs (AMD EPYC), summing to 87 s.", "r²SCAN single point, 6 runs (4 atoms, spin-polarised, light settings): from 13 s (384 k-points) to 19 s (486 k-points) on 4 vCPUs (AMD EPYC), summing to 93 s.", "r²SCAN single point with band energies (4 atoms, 2,890 k-points, bands at 269 k-points, spin-polarised): 11 s on 16 vCPUs (AMD EPYC).", "Together these used 70 vCPU-minutes."]}}